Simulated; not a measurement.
{"formula": "Sc3RuAl3Si2", "space_group": "P-62m", "property": "Mössbauer parameters", "of": {"nucleus": "99Ru"}, "method": {"name": "r²SCAN", "program": "dft", "known_error": "In our tests its isomer shifts missed 11 measured ones by 0.06 mm/s on average, of a range of 1.9."}, "notes": ["The parameters are for atoms at rest. Velocities are for the γ ray of 89.4 keV. The coupling is eQVzz, for the excited level's tabulated quadrupole moment Q of +231 mb (Stone, IAEA, INDC(NDS)-0833, 2021).", "The isomer shift is against Ru metal, from the density at the nucleus by a straight line that is fitted to the measured shifts of 11 sites. Four of those are complex ions, which we calculated in salts of our own choice. We haven't compared this nucleus's calculated couplings with measured ones."], "values": {"sites": {"Ru": {"isomer_shift_mm_per_s": -0.17, "quadrupole_coupling_mm_per_s": 0.13, "Vzz_1e21_V_per_m2": 1.65, "asymmetry": 0, "Vzz_axis": "along c"}}}, "structure": {"cell": {"a": 6.589, "c": 4.081}, "sites": [["Sc", "3f", 0.4233, 0, 0], ["Ru", "1a", 0, 0, 0], ["Al", "3g", 0.7629, 0, 0.5], ["Si", "2d", "1/3", "2/3", 0.5]], "relaxed_in": "r²SCAN", "starting_structure": "a calculated one from the Alexandria database"}, "ground_state": {"method": "r²SCAN", "program": "dft", "energy_above_hull_meV_per_atom": 0, "magnetic_order": "none"}, "notes_on_the_results": {"notes": ["By Löwdin's projections, Ru's d orbitals hold 7.66 electrons, and dxy + dx²−y² − (dxz + dyz)/2 − dz² is +0.07, with z along the axis of Vzz. These counts move charge from anions to cations, so they compare only between sites with like neighbours, and to about 0.03 electron. A positive imbalance makes Vzz more positive, but uneven p orbitals, which aren't counted, often outweigh it."]}, "run_times": {"this_property": ["r²SCAN single point with electric field gradients (9 atoms, 3,380 k-points): 15 s on 16 vCPUs (AMD EPYC).", "r²SCAN single point with electric field gradients (9 atoms, 1,600 k-points): 25 s on 4 vCPUs (AMD EPYC).", "r²SCAN single point (9 atoms, 768 k-points): 22 s on 4 vCPUs (AMD EPYC).", "Together these used 7.1 vCPU-minutes."]}}